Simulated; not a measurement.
{"formula": "Sr2O(CN2)", "space_group": "R-3m", "property": "point defect", "of": {"defect": "interstitial O"}, "method": {"name": "HSE06 supercell at one k-point, with the atoms held where r²SCAN left them after a search in PBEsol, and corrected for its size", "program": "VASP 6.6.1, with our DFT code for the band gap and the permittivities, and pydefect 0.10.1 for the correction"}, "notes": ["Charges from 0 to −2 were calculated, in a supercell of 48 atoms whose images lie 9.9 Å apart. There, at one mean-value k-point, away from Γ, VASP relaxed nine defect structures with PBEsol, and then, with r²SCAN, the best at each charge that the defect held. A relaxation stops, often at its first step in the second functional, once it is predicted to gain under 4 meV more in the first or 8 meV in the second, and that gain is counted. One that runs out of steps may have up to 50 meV left. The size correction (after Kumagai and Oba) uses a static permittivity of 10.6 to 11.8 by axis.", "Only its likeliest places were calculated, so a lower one may have been missed. Only the nearest neighbours are listed, so longer bonds may be left out.", "The remaining notes are on the crystal's structure and ground state.", "The gap in r²SCAN is typically 20 to 30% too narrow, by our tests."], "caution": "Some of these results are doubtful; see the notes after them.", "values": {"host_band_gap_eV": 4.91, "stable_charges": [0, -2], "further_charges_may_be_stable": true, "transition_levels": [{"charges": "0/-2", "above_valence_band_eV": 2.51, "below_conduction_band_eV": 2.41}]}, "structure": {"cell": {"a": 3.806, "c": 24.217}, "sites": [["Sr", "6c", 0, 0, 0.2268], ["C", "3a", 0, 0, 0], ["O", "3b", 0, 0, 0.5], ["N", "6c", 0, 0, 0.0507]], "relaxed_in": "r²SCAN", "starting_structure": "a calculated one, made by putting other elements into a structure from the Materials Project or the Crystallography Open Database and relaxing it with the learned potential PET-OMat"}, "ground_state": {"method": "r²SCAN", "program": "our DFT code", "energy_above_hull_meV_per_atom": 27, "magnetic_order": "none"}, "notes_on_the_results": {"notes": ["VASP then ran HSE06 on three of the defect's structures and on the perfect cell, with the atoms held. Those are the states that were stable in r²SCAN or might become so, and the hybrid hasn't tested any other charge. The valence-band top is the perfect cell's highest level, moved by r²SCAN's step from its k-point to the true top, and the gap of 4.9 eV is HSE06's by our DFT code.", "As the Fermi level rises through the gap, the defect's charge goes from 0 to −2. (0/−2) lies 2.51 eV above the valence-band top and 2.41 eV below the conduction-band bottom. It takes more than one electron at once (negative U), and there the charge −1 lies 0.17 eV higher. No positive state was found to be stable in the gap.", "Counting from the valence-band top, the study from r²SCAN's energies, in the same gap, has (0/−2) at 2.36 eV.", "At a charge of −2, it has 4 Sr at 2.34 to 2.44 Å, 3 C at 2.74 to 2.78 Å and 3 N at 2.80 Å, and one Sr atom has moved 1.0 Å towards it. At a charge of 0, it has 1 O at 1.45 Å, and one O atom has moved 0.7 Å away from it.", "At a charge of 0, HSE06 leaves a force of 0.9 eV/Å, net of any in the perfect cell, on an atom, so that state might gain up to some tenths of an eV by relaxing.", "No run was made at a positive charge, since the search stops where PBEsol shows no level of the defect's own for more holes, so such a state isn't ruled out.", "HSE06 often makes so wide a gap too narrow, by a few tenths of an eV or, in the widest, by over 2 eV, so levels may lie further from one edge or both than is given, and one just inside the true gap may be missed."], "on_the_method": {"known_error": "This sort of defect wasn't checked systematically, but donors' levels deeper than 0.1 eV were 0.3 eV from measured ones on average, and anion vacancies' 0.5 eV."}}, "run_times": {"this_property": ["Our DFT code, r²SCAN single point (6 atoms, 100 k-points): 4 s on 4 vCPUs (AMD EPYC).", "Our DFT code, HSE06 single point with band energies (6 atoms, 50 k-points, bands at 2 k-points): 16 s on 16 vCPUs (AMD EPYC).", "Our DFT code, r²SCAN single point with band energies (6 atoms, 256 k-points, bands at 4 k-points): 6 s on 4 vCPUs (AMD EPYC).", "Our DFT code, r²SCAN DFPT Γ-point phonons, permittivity and Born charges with their ground state (6 atoms, 100 k-points, further k-points of its own for the field's response): 22 s on 4 vCPUs (AMD EPYC).", "pydefect, finite-size charge corrections, 9 runs: 2 to 3 s each on 4 vCPUs, summing to 21 s.", "Its runs, timed or not, include those on the perfect crystal, and the semilocal search for the defect's structures."]}}